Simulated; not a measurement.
{"series": "F going under ZrSi₂(021)", "what_changes": "the coverage", "about": "These values are gathered from the members' own records, and the series may have further members that aren't given here. A pair of members is compared in the methods that have both. The methods disagree on it if two put it in opposite orders, each by more than any stated margin, and it's otherwise too close to tell if one is within that margin. Signs are counted likewise. A percentage is null where the mean size is within the margin. Agreement between methods doesn't show that they're right.", "quantities": [{"quantity": "the shallow state's energy over that on the face, in eV", "methods_and_checks": ["Plane-wave PAW DFT in VASP 6.6.1, with its usual datasets at 450 eV. rev-vdW-DF2 made the structures, from the proposals of the learned potential PET-MAD. RPBE, BEEF-vdW and r²SCAN+rVV10 are single points on those, with all lengths scaled to each one's own lattice. The face is an ideal one, in a small cell with no other defect, and energies are electronic unless they say otherwise. The shallow zone is the first 2 to 3 Å under the face, and the deep one the next as many. The values are for one atom going under, while any others stay on the face. Our check against measurements, mostly quoted ones, had only lone atoms in pure metals, with no halogen and only two on a lattice site. It added the interstitials' zero-point energies. For the deepest H's energy against the enthalpy of solution in the bulk, in 14 cases (H), rev-vdW-DF2 was off by a mean 0.11 eV (24% of their mean size), and by 21% in the changes between them, which met our mark. The first figure is 42% in RPBE, 52% in BEEF-vdW and 23% in r²SCAN+rVV10. For the face's state against the deepest, beside the enthalpy of segregation, in 15 cases (C, S, Si and H), rev-vdW-DF2 was off by a mean 0.29 eV (23% of their mean size), and by 56% in the changes between them, which missed our mark. The first figure is 25% in RPBE, 25% in BEEF-vdW and 30% in r²SCAN+rVV10. Those on a lattice site were off by 0.70 eV (50%) and 0.75 eV (79%), against measurements that we had marked beforehand as weak. For the barriers against measured ones, most of which are of diffusion in the bulk and were set beside the inner hop's, in 15 cases (C, H, N and O), rev-vdW-DF2 was off by a mean 0.24 eV (18% of their mean size), and by 34% in the changes between them, which missed our mark. The first figure is 17% in RPBE, 19% in BEEF-vdW and 19% in r²SCAN+rVV10."], "members": [{"member": "1.6 on each nm²", "rev-vdW-DF2": 2.43, "RPBE": 2.63, "BEEF-vdW": 2.61, "r²SCAN+rVV10": 2.5}, {"member": "4.9 on each nm²", "note": "The shallow state isn't the lowest that was found. A structure with a further guest on another site lies 0.49 eV lower, in rev-vdW-DF2 on the structures' mesh, and such structures weren't sought for themselves.", "rev-vdW-DF2": 2.73, "RPBE": 3.01, "BEEF-vdW": 2.91, "r²SCAN+rVV10": 2.71}, {"member": "9.8 on each nm²", "note": "The shallow state isn't the lowest that was found. A structure with one of the film's atoms moved by over 1.5 Å lies 0.31 eV lower, in rev-vdW-DF2 on the structures' mesh, and such structures weren't sought for themselves. The top before the shallow state has a whole plane of the film shifted sideways by 0.3 Å, so its energy may depend on the slab's size. The top before the shallow state has a minimum on its inner side that lies 0.09 eV under that side's state, so the barrier from there is that much higher. The top before the deep state has a minimum on its inner side that lies 0.13 eV under that side's state, so the barrier from there is that much higher.", "rev-vdW-DF2": 2.76, "RPBE": 2.93, "BEEF-vdW": 2.89, "r²SCAN+rVV10": 2.78}], "agreement": {"margin": 0.05, "all methods": {"on_each_member's_sign": {"agree": 3, "disagree": 0}, "on_each_pair's_order": {"agree": 2, "disagree": 1}}, "RPBE against rev-vdW-DF2": {"on_each_member's_sign": {"agree": 3, "disagree": 0}, "on_each_pair's_order": {"agree": 2, "disagree": 0, "too_close_to_tell": 1}, "mean_difference": 0.217, "mean_absolute_difference_as_percent_of_the_mean_size": 8.2, "mean_absolute_difference_in_changes_between_members_as_percent_of_their_mean_size": 33.3}, "BEEF-vdW against rev-vdW-DF2": {"on_each_member's_sign": {"agree": 3, "disagree": 0}, "on_each_pair's_order": {"agree": 2, "disagree": 0, "too_close_to_tell": 1}, "mean_difference": 0.163, "mean_absolute_difference_as_percent_of_the_mean_size": 6.2, "mean_absolute_difference_in_changes_between_members_as_percent_of_their_mean_size": 15.2}, "r²SCAN+rVV10 against rev-vdW-DF2": {"on_each_member's_sign": {"agree": 3, "disagree": 0}, "on_each_pair's_order": {"agree": 2, "disagree": 0, "too_close_to_tell": 1}, "mean_difference": 0.0233, "mean_absolute_difference_as_percent_of_the_mean_size": 1.4, "mean_absolute_difference_in_changes_between_members_as_percent_of_their_mean_size": 27.3}}}, {"quantity": "the deep state's energy over that on the face, in eV", "methods_and_checks": ["Plane-wave PAW DFT in VASP 6.6.1, with its usual datasets at 450 eV. rev-vdW-DF2 made the structures, from the proposals of the learned potential PET-MAD. RPBE, BEEF-vdW and r²SCAN+rVV10 are single points on those, with all lengths scaled to each one's own lattice. The face is an ideal one, in a small cell with no other defect, and energies are electronic unless they say otherwise. The shallow zone is the first 2 to 3 Å under the face, and the deep one the next as many. The values are for one atom going under, while any others stay on the face. Our check against measurements, mostly quoted ones, had only lone atoms in pure metals, with no halogen and only two on a lattice site. It added the interstitials' zero-point energies. For the deepest H's energy against the enthalpy of solution in the bulk, in 14 cases (H), rev-vdW-DF2 was off by a mean 0.11 eV (24% of their mean size), and by 21% in the changes between them, which met our mark. The first figure is 42% in RPBE, 52% in BEEF-vdW and 23% in r²SCAN+rVV10. For the face's state against the deepest, beside the enthalpy of segregation, in 15 cases (C, S, Si and H), rev-vdW-DF2 was off by a mean 0.29 eV (23% of their mean size), and by 56% in the changes between them, which missed our mark. The first figure is 25% in RPBE, 25% in BEEF-vdW and 30% in r²SCAN+rVV10. Those on a lattice site were off by 0.70 eV (50%) and 0.75 eV (79%), against measurements that we had marked beforehand as weak. For the barriers against measured ones, most of which are of diffusion in the bulk and were set beside the inner hop's, in 15 cases (C, H, N and O), rev-vdW-DF2 was off by a mean 0.24 eV (18% of their mean size), and by 34% in the changes between them, which missed our mark. The first figure is 17% in RPBE, 19% in BEEF-vdW and 19% in r²SCAN+rVV10."], "members": [{"member": "1.6 on each nm²", "rev-vdW-DF2": 2.92, "RPBE": 3.07, "BEEF-vdW": 3.05, "r²SCAN+rVV10": 2.91}, {"member": "4.9 on each nm²", "note": "The shallow state isn't the lowest that was found. A structure with a further guest on another site lies 0.49 eV lower, in rev-vdW-DF2 on the structures' mesh, and such structures weren't sought for themselves.", "rev-vdW-DF2": 2.72, "RPBE": 2.98, "BEEF-vdW": 2.9, "r²SCAN+rVV10": 2.68}, {"member": "9.8 on each nm²", "note": "The shallow state isn't the lowest that was found. A structure with one of the film's atoms moved by over 1.5 Å lies 0.31 eV lower, in rev-vdW-DF2 on the structures' mesh, and such structures weren't sought for themselves. The top before the shallow state has a whole plane of the film shifted sideways by 0.3 Å, so its energy may depend on the slab's size. The top before the shallow state has a minimum on its inner side that lies 0.09 eV under that side's state, so the barrier from there is that much higher. The top before the deep state has a minimum on its inner side that lies 0.13 eV under that side's state, so the barrier from there is that much higher.", "rev-vdW-DF2": 2.84, "RPBE": 2.99, "BEEF-vdW": 2.95, "r²SCAN+rVV10": 2.86}], "agreement": {"margin": 0.05, "all methods": {"on_each_member's_sign": {"agree": 3, "disagree": 0}, "on_each_pair's_order": {"agree": 1, "disagree": 0, "too_close_to_tell": 2}}, "RPBE against rev-vdW-DF2": {"on_each_member's_sign": {"agree": 3, "disagree": 0}, "on_each_pair's_order": {"agree": 2, "disagree": 0, "too_close_to_tell": 1}, "mean_difference": 0.187, "mean_absolute_difference_as_percent_of_the_mean_size": 6.6, "mean_absolute_difference_in_changes_between_members_as_percent_of_their_mean_size": 55.0}, "BEEF-vdW against rev-vdW-DF2": {"on_each_member's_sign": {"agree": 3, "disagree": 0}, "on_each_pair's_order": {"agree": 2, "disagree": 0, "too_close_to_tell": 1}, "mean_difference": 0.14, "mean_absolute_difference_as_percent_of_the_mean_size": 5.0, "mean_absolute_difference_in_changes_between_members_as_percent_of_their_mean_size": 35.0}, "r²SCAN+rVV10 against rev-vdW-DF2": {"on_each_member's_sign": {"agree": 3, "disagree": 0}, "on_each_pair's_order": {"agree": 2, "disagree": 0, "too_close_to_tell": 1}, "mean_difference": -0.01, "mean_absolute_difference_as_percent_of_the_mean_size": 0.8, "mean_absolute_difference_in_changes_between_members_as_percent_of_their_mean_size": 30.0}}}, {"quantity": "the barrier from the face to the shallow state, in eV", "methods_and_checks": ["Plane-wave PAW DFT in VASP 6.6.1, with its usual datasets at 450 eV. rev-vdW-DF2 made the structures, from the proposals of the learned potential PET-MAD. RPBE, BEEF-vdW and r²SCAN+rVV10 are single points on those, with all lengths scaled to each one's own lattice. The face is an ideal one, in a small cell with no other defect, and energies are electronic unless they say otherwise. The shallow zone is the first 2 to 3 Å under the face, and the deep one the next as many. The values are for one atom going under, while any others stay on the face. Our check against measurements, mostly quoted ones, had only lone atoms in pure metals, with no halogen and only two on a lattice site. It added the interstitials' zero-point energies. For the deepest H's energy against the enthalpy of solution in the bulk, in 14 cases (H), rev-vdW-DF2 was off by a mean 0.11 eV (24% of their mean size), and by 21% in the changes between them, which met our mark. The first figure is 42% in RPBE, 52% in BEEF-vdW and 23% in r²SCAN+rVV10. For the face's state against the deepest, beside the enthalpy of segregation, in 15 cases (C, S, Si and H), rev-vdW-DF2 was off by a mean 0.29 eV (23% of their mean size), and by 56% in the changes between them, which missed our mark. The first figure is 25% in RPBE, 25% in BEEF-vdW and 30% in r²SCAN+rVV10. Those on a lattice site were off by 0.70 eV (50%) and 0.75 eV (79%), against measurements that we had marked beforehand as weak. For the barriers against measured ones, most of which are of diffusion in the bulk and were set beside the inner hop's, in 15 cases (C, H, N and O), rev-vdW-DF2 was off by a mean 0.24 eV (18% of their mean size), and by 34% in the changes between them, which missed our mark. The first figure is 17% in RPBE, 19% in BEEF-vdW and 19% in r²SCAN+rVV10."], "members": [{"member": "1.6 on each nm²", "rev-vdW-DF2": 2.84, "RPBE": 2.9, "BEEF-vdW": 2.92, "r²SCAN+rVV10": 2.89}, {"member": "4.9 on each nm²", "note": "The shallow state isn't the lowest that was found. A structure with a further guest on another site lies 0.49 eV lower, in rev-vdW-DF2 on the structures' mesh, and such structures weren't sought for themselves.", "rev-vdW-DF2": 3.49, "RPBE": 3.76, "BEEF-vdW": 3.67, "r²SCAN+rVV10": 3.59}, {"member": "9.8 on each nm²", "note": "The shallow state isn't the lowest that was found. A structure with one of the film's atoms moved by over 1.5 Å lies 0.31 eV lower, in rev-vdW-DF2 on the structures' mesh, and such structures weren't sought for themselves. The top before the shallow state has a whole plane of the film shifted sideways by 0.3 Å, so its energy may depend on the slab's size. The top before the shallow state has a minimum on its inner side that lies 0.09 eV under that side's state, so the barrier from there is that much higher. The top before the deep state has a minimum on its inner side that lies 0.13 eV under that side's state, so the barrier from there is that much higher.", "rev-vdW-DF2": 4.11, "RPBE": 3.98, "BEEF-vdW": 4.11, "r²SCAN+rVV10": 4.25}], "agreement": {"margin": 0.05, "all methods": {"on_each_member's_sign": {"agree": 3, "disagree": 0}, "on_each_pair's_order": {"agree": 3, "disagree": 0}}, "RPBE against rev-vdW-DF2": {"on_each_member's_sign": {"agree": 3, "disagree": 0}, "on_each_pair's_order": {"agree": 3, "disagree": 0}, "mean_difference": 0.0667, "mean_absolute_difference_as_percent_of_the_mean_size": 4.4, "mean_absolute_difference_in_changes_between_members_as_percent_of_their_mean_size": 31.5}, "BEEF-vdW against rev-vdW-DF2": {"on_each_member's_sign": {"agree": 3, "disagree": 0}, "on_each_pair's_order": {"agree": 3, "disagree": 0}, "mean_difference": 0.0867, "mean_absolute_difference_as_percent_of_the_mean_size": 2.5, "mean_absolute_difference_in_changes_between_members_as_percent_of_their_mean_size": 14.2}, "r²SCAN+rVV10 against rev-vdW-DF2": {"on_each_member's_sign": {"agree": 3, "disagree": 0}, "on_each_pair's_order": {"agree": 3, "disagree": 0}, "mean_difference": 0.0967, "mean_absolute_difference_as_percent_of_the_mean_size": 2.8, "mean_absolute_difference_in_changes_between_members_as_percent_of_their_mean_size": 7.1}}}, {"quantity": "the barrier from the shallow state to the deep state, in eV", "methods_and_checks": ["Plane-wave PAW DFT in VASP 6.6.1, with its usual datasets at 450 eV. rev-vdW-DF2 made the structures, from the proposals of the learned potential PET-MAD. RPBE, BEEF-vdW and r²SCAN+rVV10 are single points on those, with all lengths scaled to each one's own lattice. The face is an ideal one, in a small cell with no other defect, and energies are electronic unless they say otherwise. The shallow zone is the first 2 to 3 Å under the face, and the deep one the next as many. The values are for one atom going under, while any others stay on the face. Our check against measurements, mostly quoted ones, had only lone atoms in pure metals, with no halogen and only two on a lattice site. It added the interstitials' zero-point energies. For the deepest H's energy against the enthalpy of solution in the bulk, in 14 cases (H), rev-vdW-DF2 was off by a mean 0.11 eV (24% of their mean size), and by 21% in the changes between them, which met our mark. The first figure is 42% in RPBE, 52% in BEEF-vdW and 23% in r²SCAN+rVV10. For the face's state against the deepest, beside the enthalpy of segregation, in 15 cases (C, S, Si and H), rev-vdW-DF2 was off by a mean 0.29 eV (23% of their mean size), and by 56% in the changes between them, which missed our mark. The first figure is 25% in RPBE, 25% in BEEF-vdW and 30% in r²SCAN+rVV10. Those on a lattice site were off by 0.70 eV (50%) and 0.75 eV (79%), against measurements that we had marked beforehand as weak. For the barriers against measured ones, most of which are of diffusion in the bulk and were set beside the inner hop's, in 15 cases (C, H, N and O), rev-vdW-DF2 was off by a mean 0.24 eV (18% of their mean size), and by 34% in the changes between them, which missed our mark. The first figure is 17% in RPBE, 19% in BEEF-vdW and 19% in r²SCAN+rVV10."], "members": [{"member": "1.6 on each nm²", "rev-vdW-DF2": 0.82, "RPBE": 0.74, "BEEF-vdW": 0.78, "r²SCAN+rVV10": 0.82}, {"member": "9.8 on each nm²", "note": "The shallow state isn't the lowest that was found. A structure with one of the film's atoms moved by over 1.5 Å lies 0.31 eV lower, in rev-vdW-DF2 on the structures' mesh, and such structures weren't sought for themselves. The top before the shallow state has a whole plane of the film shifted sideways by 0.3 Å, so its energy may depend on the slab's size. The top before the shallow state has a minimum on its inner side that lies 0.09 eV under that side's state, so the barrier from there is that much higher. The top before the deep state has a minimum on its inner side that lies 0.13 eV under that side's state, so the barrier from there is that much higher.", "rev-vdW-DF2": 0.69, "RPBE": 0.67, "BEEF-vdW": 0.7, "r²SCAN+rVV10": 0.81}], "agreement": {"margin": 0.05, "all methods": {"on_each_member's_sign": {"agree": 2, "disagree": 0}, "on_each_pair's_order": {"agree": 0, "disagree": 0, "too_close_to_tell": 1}}, "RPBE against rev-vdW-DF2": {"on_each_member's_sign": {"agree": 2, "disagree": 0}, "on_each_pair's_order": {"agree": 1, "disagree": 0}, "mean_difference": -0.05, "mean_absolute_difference_as_percent_of_the_mean_size": 6.6, "mean_absolute_difference_in_changes_between_members_as_percent_of_their_mean_size": 46.2}, "BEEF-vdW against rev-vdW-DF2": {"on_each_member's_sign": {"agree": 2, "disagree": 0}, "on_each_pair's_order": {"agree": 1, "disagree": 0}, "mean_difference": -0.015, "mean_absolute_difference_as_percent_of_the_mean_size": 3.3, "mean_absolute_difference_in_changes_between_members_as_percent_of_their_mean_size": 38.5}, "r²SCAN+rVV10 against rev-vdW-DF2": {"on_each_member's_sign": {"agree": 2, "disagree": 0}, "on_each_pair's_order": {"agree": 0, "disagree": 0, "too_close_to_tell": 1}, "mean_difference": 0.06, "mean_absolute_difference_as_percent_of_the_mean_size": 7.9, "mean_absolute_difference_in_changes_between_members_as_percent_of_their_mean_size": 92.3}}}]}